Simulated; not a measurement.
{"formula": "In2GaBr3", "space_group": "Immm", "property": "Bader charges", "method": {"name": "r²SCAN+rVV10, with Bader's analysis of the density", "program": "our DFT code", "known_error": "In our tests on over 100 crystals, our DFT code's and VASP's mean charges of an element differed by 0.01 e in the median, and by about 0.3 e at most, in perchlorates, where our DFT code's match a calculation with all the electrons."}, "notes": ["A Bader charge is not an oxidation state: in a salt it's usually smaller, and in an alloy it also counts how the atoms share the space.", "Our own script averages the atoms' charges, and gives any maximum of the density on a bond between two like atoms of a non-metal or metalloid to those atoms.", "The remaining notes are on the crystal's structure and ground state.", "The gap of a halide in r²SCAN+rVV10 is typically 25 to 35% too narrow, by our tests."], "values": {"mean_charges_e": {"In": 0.72, "Ga": 0.66, "Br": -0.7}, "mean_basin_volumes_Å3": {"In": 31.0, "Ga": 24.5, "Br": 37.7}}, "structure": {"cell": {"a": 4.458, "b": 6.435, "c": 13.919}, "sites": [["In", "4i", 0, 0, 0.3316], ["Ga", "2a", 0, 0, 0], ["Br", "2d", 0.5, 0, 0.5], ["Br", "4j", 0.5, 0, 0.1537]], "relaxed_in": "r²SCAN+rVV10", "starting_structure": "a calculated one from the Alexandria database"}, "ground_state": {"method": "r²SCAN+rVV10", "program": "our DFT code", "energy_above_hull_meV_per_atom": 122, "magnetic_order": "none"}, "run_times": {"this_property": ["Our DFT code, r²SCAN+rVV10 single point with Bader charges (6 atoms, 192 k-points): 18 s on 4 vCPUs (Intel Xeon)."]}}